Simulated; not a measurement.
{"formula": "AgScP2S6", "space_group": "P-31c", "property": "vacancy", "of": {"defect": "Ag vacancy", "charge": 0}, "method": {"name": "r²SCAN+rVV10 supercell, relaxed in a fixed cell", "program": "dft", "known_error": "In 25 pure metals the vacancy's energy was 0.3 eV from the measured one on average and up to 1.1 eV off, and five vacancies other than O's in compounds with a gap were 0.2 to 1.1 eV too low; no alloy or metallic compound was checked, and of magnetic compounds only two oxides, whose O vacancies were 0.3 and 0.9 eV too high."}, "notes": ["It is in a supercell of 60 atoms that repeats every 10.7 Å.", "In the compound the chemical potential of Ag is at most its element's, and wherever it is lower, the vacancy costs less by as much.", "This functional tends to spread holes that may really be localised, with a distortion and a deep level, and no starting structure was made to localise a single one.", "Only the neutral defect was calculated, though in a crystal with a gap a charged one may cost less.", "The remaining notes are on the crystal's structure and ground state.", "r²SCAN+rVV10 puts Cu's and Ag's filled d levels too high, so such a compound's gap is typically 0.6 to 1.1 eV too narrow, and can close."], "values": {"formation_energy_with_its_atom_put_in_its_element_eV": 1.22, "the_same_with_no_atom_moved_eV": 1.33, "element_as": "fcc Ag (space group Fm-3m)", "change_of_net_moment_muB": 0.9}, "structure": {"cell": {"a": 6.163, "c": 12.914}, "sites": [["Ag", "2c", "1/3", "2/3", 0.25], ["Sc", "2a", 0, 0, 0.25], ["P", "4f", "1/3", "2/3", 0.6644], ["S", "12i", 0.0303, 0.3383, 0.6209]], "relaxed_in": "r²SCAN+rVV10", "starting_structure": "a measured one from the Crystallography Open Database"}, "ground_state": {"method": "r²SCAN+rVV10", "program": "dft", "energy_above_hull_meV_per_atom": 0, "magnetic_order": "none"}, "notes_on_the_results": {"notes": ["Relaxing moves the nearest atoms: 6 S by 0.01 Å inwards.", "The crystal's gap in r²SCAN+rVV10 is 2.15 eV, and the vacancy leaves 1.0 holes in the valence band or near it.", "A learned potential (PET-OMat) gave DFT its first guess, and found no other low minimum by pushing the atoms around this vacancy."]}, "run_times": {"this_property": ["The learned potential PET-OMat, relaxations of a supercell with a vacancy (59 atoms, 1 defect position): 32 s on 16 vCPUs (AMD EPYC).", "r²SCAN+rVV10 relaxation in a fixed cell, 3 runs (9 k-points): from 17 s (59 atoms, 5 steps) to 26 s (60 atoms, 5 steps) on 16 vCPUs (AMD EPYC), summing to 69 s.", "r²SCAN+rVV10 single point, 6 runs: from 8 s (20 atoms, 27 k-points) to 37 s (59 atoms, 18 k-points, spin-polarised) on 16 vCPUs (AMD EPYC), summing to 2.2 min.", "Together these used 63 vCPU-minutes.", "Its runs, timed or not, include those on the perfect crystal, but not any shared ones behind its element's energy."]}}